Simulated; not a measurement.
{"formula": "Fr2MnBr4", "space_group": "P2_1/m", "property": "altermagnetism and spin splitting", "method": {"name": "r²SCAN+U+rVV10 (U = 1.7 eV on Mn)", "program": "dft", "known_error": "Its classing of a given order agreed with a second analysis for all 137 antiferromagnets in our tests, so it is as sure as the calculated order and structure."}, "notes": ["These values belong to the calculated collinear order, which may well not be the real one, and another order would have others.", "In the calculated order, spins are opposed in half of the Mn–Mn pairs at 6.52 Å and in half at 6.74 Å. The real crystal's pattern can be another.", "The values leave out spin–orbit coupling.", "The remaining notes are on the crystal's structure and ground state.", "Nearly all the compounds of Fr from which the hull is built are copies of like elements' compounds, so a missing competing phase is likelier than usual.", "In our tests on five chlorides and bromides, the gap in r²SCAN with a U was up to 1.5 eV too narrow.", "r²SCAN+U+rVV10 can choose the wrong magnetic order, or give one to a crystal that really has none."], "caution": "The crystal's structure or ground state is in some doubt; see the notes after the results.", "structure": {"cell": {"a": 7.316, "b": 7.673, "c": 10.52, "beta": 110.83}, "sites": [["Fr", "2e", 0.1531, 0.25, 0.3955], ["Fr", "2e", 0.3051, 0.25, 0.9725], ["Mn", "2e", 0.6688, 0.25, 0.7669], ["Br", "2e", 0.8368, 0.25, 0.0247], ["Br", "2e", 0.9082, 0.25, 0.648], ["Br", "4f", 0.4492, 0.509, 0.7058]], "relaxed_in": "r²SCAN+U+rVV10 (U = 1.7 eV on Mn)", "starting_structure": "a guess, made by putting other elements into another crystal's structure, with its cell estimated from like compounds, by learned potentials and a fit to DFT's volumes"}, "values": {"is_altermagnet": false, "largest_spin_moment_within_a_sphere_μB": 4.39}, "ground_state": {"method": "r²SCAN+U+rVV10", "program": "dft", "energy_above_hull_meV_per_atom": 29, "magnetic_order": "antiferromagnetic", "kind_of_order_is_decided_in_this_method": false}, "notes_on_the_results": {"notes": ["It isn't an altermagnet, since a translation takes one spin's atoms to the other's, which makes the two spins' bands the same at every k-point. None of the orders that were searched is one.", "The remaining notes are on the crystal's structure and ground state.", "Another structure of this formula, one built by analogy in space group I4/mmm, lies 13 meV per atom below the crystal.", "The magnetic order is undecided, since the lowest states are too close to rank with confidence.", "The gap depends on the order: in r²SCAN+U+rVV10 and on the same k-points, another state, with a net moment of 5.0 μB per formula unit, has a gap that is 0.36 eV narrower."]}}